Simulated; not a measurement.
{"formula": "Ca3Y3ScS8", "space_group": "R-3m", "property": "surface energy and work function", "of": {"face": "(0 0 0 1)", "termination": "half a plane of Ca, with S at 1.66 Å beneath it as cut"}, "method": {"name": "r²SCAN on a slab", "program": "dft", "known_error": "In our r²SCAN tests, work functions were 0.2 eV too low on average and up to 0.7 (37 faces of 16 crystals), and five elements' mean surface energies within 21% of measurement; compounds' are untested."}, "notes": ["The surface stress is rough: in our test on one face of a metal, it went from 0.8 to 1.9 N/m with the mesh and the thickness.", "The cut leaves half of one plane on each side, and a face that ends in a whole plane can have very different values.", "The cut breaks 17.1 Ca–S (2.80 to 2.82 Å) bonds per nm², for the two new faces together.", "The slab is bare and stoichiometric. A learned potential (PET-OMat) chose its cut and starting positions, from which r²SCAN relaxed it. A reconstruction may have been missed, and no other thickness was tried."], "structure": {"cell": {"a": 7.805, "c": 19.551}, "sites": [["Ca", "9d", 0.5, 0, 0.5], ["Y", "9e", 0.5, 0, 0], ["Sc", "3a", 0, 0, 0], ["S", "6c", 0, 0, 0.2516], ["S", "18h", 0.1601, 0.8399, 0.0774]], "relaxed_in": "r²SCAN", "starting_structure": "a calculated one from the Alexandria database", "slab": {"atoms": 60, "thickness_A": 13.0, "surface_cell": {"a": 7.8, "b": 13.52, "gamma": 90.0}}}, "values": {"surface_energy_J_per_m2": 0.93, "work_function_eV": 2.6, "tensile_surface_stress_averaged_over_directions_N_per_m": 0.0, "outer_atoms_move_out_from_slab_middle_A": {"Ca": {"least": -0.25, "greatest": -0.08}}}, "ground_state": {"method": "r²SCAN", "program": "dft", "energy_above_hull_meV_per_atom": 16, "magnetic_order": "none"}, "notes_on_the_results": {"notes": ["The remaining notes are on the crystal's structure and ground state.", "The ground state's Fermi level lies about 0.9 eV above a gap of about 2.0 eV, with 2 electrons between them for every 15 atoms."]}, "run_times": {"this_property": ["The learned potential PET-OMat, first guess at the structure, which DFT may not use (15 atoms): 8 s on 4 vCPUs (AMD EPYC).", "The learned potential PET-OMat, screening and relaxations of candidate slabs, 3 runs (at most 112 atoms): from 53 s (1 face) to 3.4 min (13 faces) on 16 vCPUs (AMD EPYC), summing to 5.2 min.", "r²SCAN relaxation in a fixed cell, 4 runs (cell with vacuum): from 22 s (30 atoms, 25 k-points, 4 steps) to 3.8 min (60 atoms, 15 k-points, 6 steps) on 16 vCPUs, summing to 6.1 min.", "r²SCAN single point, 8 runs: from 21 s (15 atoms, 539 k-points) to 5.4 min (60 atoms, 28 k-points, cell with vacuum) on 16 vCPUs, summing to 13 min.", "Together these used 6.6 vCPU-hours.", "These runs were for 4 cuts of its faces together."]}}